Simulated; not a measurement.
{"formula": "Ti6NiCu", "space_group": "I4/mmm", "property": "electric field gradients and quadrupole couplings", "method": {"name": "r²SCAN", "program": "our DFT code", "known_error": "In our tests on 74 crystals, none a known magnet or with a U, 83 quadrupole couplings lay typically 10% from the measured ones, but small ones can be far off, and in four salts with nearly degenerate d orbitals Fe's Mössbauer splittings were mostly 1.6 to 3 times too large."}, "notes": ["The gradients are for atoms at rest. Vzz is the tensor's principal value of largest size. A coupling is the size of eQVzz/h, for the isotope's tabulated quadrupole moment Q (Stone, IAEA, INDC(NDS)-0833, 2021). A site's number counts its element's sites in the structure's order.", "The gradient at Ni is less sure than the known error says. In our repeats of gradients over 0.3 × 10²¹ V/m² that passed our other checks, our DFT code's and VASP's sizes differed by over a quarter at 17 of 48 sites of Ni and 12 of 44 of Ir, against 4% of all others."], "caution": "Some of these results are doubtful; see the notes after them.", "values": {"sites": {"Ti1": {"Vzz_1e21_V_per_m2": 0.14, "asymmetry": 0.11, "isotope": "49Ti", "quadrupole_coupling_size_MHz": 0.808, "highest_NQR_line_MHz": 0.173}, "Ti2": {"Vzz_1e21_V_per_m2": 0.43, "asymmetry": 0.06, "isotope": "49Ti", "quadrupole_coupling_size_MHz": 2.6, "highest_NQR_line_MHz": 0.556}, "Ni": {"Vzz_1e21_V_per_m2": -0.43, "asymmetry": 0.79, "isotope": "61Ni", "quadrupole_coupling_size_MHz": 1.67, "highest_NQR_line_MHz": 0.915}, "Cu": {"Vzz_1e21_V_per_m2": -2.74, "asymmetry": 0.04, "Vzz_axis": "along c", "isotope": "63Cu", "quadrupole_coupling_size_MHz": 14.6, "highest_NQR_line_MHz": 7.28}}}, "structure": {"cell": {"a": 4.145, "c": 14.383}, "sites": [["Ti", "4e", 0, 0, 0.2498], ["Ti", "8g", 0, 0.5, 0.1136], ["Ni", "2a", 0, 0, 0], ["Cu", "2b", 0, 0, 0.5]], "relaxed_in": "r²SCAN", "starting_structure": "a calculated one from the Alexandria database"}, "ground_state": {"method": "r²SCAN", "program": "our DFT code", "energy_above_hull_meV_per_atom": 45, "magnetic_order": "antiferromagnetic", "kind_of_order_is_decided_in_this_method": false}, "notes_on_the_results": {"notes": ["By Löwdin's projections, Cu's d orbitals hold 9.65 electrons, and dxy + dx²−y² − (dxz + dyz)/2 − dz² is −0.01, with z along the axis of Vzz. These counts move charge from anions to cations, so they compare only between sites with like neighbours, and to about 0.03 electron. A positive imbalance makes Vzz more positive, but uneven p orbitals, which aren't counted, often outweigh it.", "At Ti1, Ti2 and Ni, a coarser mesh of k-points may change the gradient by up to a quarter, or by 0.04 × 10²¹ V/m² where it is small.", "The gradients are those of the magnetic state, whose order, uneven filling of the orbitals or slight distortion can give a site a gradient or an asymmetry that the structure's symmetry forbids. Where it makes a site's atoms differ, the largest is given. Vzz runs from +0.41 to +0.43 at Ti2. An NQR line leaves out the hyperfine field of that order, which would split it.", "The remaining notes are on the crystal's structure and ground state.", "The magnetic order is undecided, since the lowest states are too close to rank with confidence. DFT often gives a metal weak moments that the real one lacks, so this one's may not be real."]}, "run_times": {"this_property": ["Our DFT code, r²SCAN single point with electric field gradients, 2 runs (16 atoms, spin-polarised): 86 s (432 k-points) and 3.3 min (960 k-points) on 16 vCPUs (AMD EPYC).", "Our DFT code, r²SCAN single point (16 atoms, 400 k-points, spin-polarised): 1.7 min on 16 vCPUs (AMD EPYC).", "Together these used 1.7 vCPU-hours."]}}